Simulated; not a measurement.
{"formula": "SrInBi4", "space_group": "Cmcm", "property": "orbital make-up of the electronic states", "method": {"name": "r²SCAN+rVV10, with Löwdin's projections of the states", "program": "our DFT code", "known_error": "In our tests on 61 crystals, our DFT code and VASP agreed within 0.05 eV on a centre and 1 point on a share nine times in ten, but another choice of orbitals often changes a share by 10 to 60% of itself, and typically moves a centre by 0.1 eV, or by 0.3 for an early metal's d and 0.7 for a metal's p."}, "notes": ["Our DFT code projects the states on free atoms' orbitals, made orthogonal by Löwdin's method, and our own script averages over energy, so counts and shares are approximate.", "A shell's centre is the mean energy of the middle 80% of its filled states, over all its element's atoms, and its marks are the means around their 10% and 90% points. Its count includes its share of the bonds, so a formally empty shell has one too.", "Energies are from the Fermi level, and states are counted down to −17 eV. A shell may have gaps between its marks, so its centre is a mean and needn't be a level. Weight in a distant band can pull a mark far out, and the centre too.", "Densities of states are of both spins, and are converged to about 5%, except beside narrow peaks and in dips. Those at the Fermi level are averaged over about 0.1 eV, so beside a steep edge they take in its tail.", "The rest of the states lies in shells that aren't named, such as most elements' outer s, or in no orbital, as between the atoms. Most metals' empty p shells aren't projected on, so their neighbours' counts and shares take in part of that weight.", "The empty d shell of Sr is projected on for the shares, and not for the counts.", "The d shell of Sr is wide enough to take in part of the neighbours' states, so its weight at the Fermi level can be too high.", "These states are calculated without spin–orbit coupling, which would split Bi 6p and In 5p."], "caution": "The crystal's structure or ground state is in some doubt; see the notes after the results.", "structure": {"cell": {"a": 6.846, "b": 18.488, "c": 6.248}, "sites": [["Sr", "4c", 0, 0.0996, 0.25], ["In", "4c", 0, 0.5952, 0.25], ["Bi", "8g", 0.2297, 0.4324, 0.25], ["Bi", "8g", 0.2771, 0.2631, 0.25]], "relaxed_in": "r²SCAN+rVV10", "starting_structure": "a calculated one from the Alexandria database"}, "values": {"filled_shells": {"In 5s": {"electrons_per_atom": 1.7, "centre_eV": -4.64, "lower_mark_eV": -6.2, "upper_mark_eV": -1.1}, "In 5p": {"electrons_per_atom": 1.8, "centre_eV": null, "lower_mark_eV": null, "upper_mark_eV": -0.4}, "Bi 6s": {"electrons_per_atom": 1.8, "centre_eV": -10.95, "lower_mark_eV": -12.6, "upper_mark_eV": -6.5}, "Bi 6p": {"electrons_per_atom": 3.3, "centre_eV": -2.7, "lower_mark_eV": -6.3, "upper_mark_eV": -0.7}}, "states_at_the_fermi_level_per_eV_per_atom": 0.61, "mean_states_per_eV_per_atom_in_ranges_from_the_fermi_level": {"−1.5 to 0 eV": 0.47, "−0.3 to 0 eV": 0.58, "0 to 0.3 eV": 0.56, "0 to 1.5 eV": 0.52}, "shares_at_the_fermi_level_percent": {"Bi 6p": 64, "Sr 4d": 12, "In 5p": 11, "Bi 6s": 6, "In 5s": 3, "the rest": 4}, "states_at_the_fermi_level_per_eV_per_atom_of_its_element": {"Sr 4d": 0.43, "In 5s": 0.11, "In 5p": 0.42, "Bi 6s": 0.054, "Bi 6p": 0.59}}, "ground_state": {"method": "r²SCAN+rVV10", "program": "our DFT code", "energy_above_hull_meV_per_atom": 120, "magnetic_order": "none"}, "notes_on_the_results": {"notes": ["Part of In 5p lies far down, among the s bands, which pull its lower mark down to −11.1 eV, and can pull its centre too, which comes out at −3.00 eV, so neither is given as a value.", "Within 1.5 eV of the Fermi level the density of states, per eV and atom and averaged over about 0.1 eV, is highest (0.61) at the Fermi level. Within 1.5 eV of the Fermi level it is lowest (0.34) at −0.95 eV.", "The remaining notes are on the crystal's structure and ground state.", "The crystal's relaxation moved far from the starting structure."]}, "run_times": {"this_property": ["Our DFT code, r²SCAN+rVV10 single point with density of states, 2 runs (12 atoms, 6×6×6 k-mesh, 1,100-point k-mesh for the density of states): 39 to 40 s each on 16 vCPUs (AMD EPYC).", "Of these, the runs added for the analysis of the shells (methods run: r²SCAN+rVV10) used 10 vCPU-minutes.", "Of these, the runs added for the analysis of the Fermi level (methods run: r²SCAN+rVV10) used 11 vCPU-minutes.", "A calculation may also rest on runs that weren't added for it."]}}